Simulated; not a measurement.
{"formula": "CdZnSe2", "space_group": "I-42d", "property": "refractive index and optical absorption", "method": {"name": "r²SCAN+rVV10 by independent particles, moved to HSE06's gap, without excitons, local fields, phonons or spin–orbit coupling", "program": "dft", "known_error": "In our tests on 54 crystals with direct gaps over 1.2 eV, it missed the refractive index measured below the gap by 3% on average, while Abbe numbers were about a quarter too high, and absorption near the edge was often only half the measured."}, "notes": ["The onsets share the error of HSE06's gap. In our tests on 150 semiconductors to which it gave 1 to 4 eV, HSE06 missed the measured gap by 0.3 eV on average, and was up to about 1 eV too narrow in ionic ones.", "The remaining notes are on the crystal's structure and ground state.", "The gap in r²SCAN+rVV10 is typically 20 to 30% too narrow, by our tests."], "caution": "Some of these results are doubtful; see the notes after them.", "values": {"refractive_index_at_long_wavelengths": 2.49, "electronic_permittivity": 6.18, "refractive_index_at_589_nm": 2.76, "refractive_index_at_589_nm_by_polarisation": {"across c": 2.77, "along c": 2.74}, "birefringence_at_long_wavelengths": 0.018, "birefringence_at_589_nm": 0.029, "abbe_number": null, "onset_of_direct_absorption_at_1_per_μm_eV": 1.94, "onset_above_band_gap_eV": 0.04, "onset_of_direct_absorption_at_10_per_μm_eV": 3.24, "direct_absorption_at_589_nm_per_μm": 3.0, "efficiency_of_an_ideal_solar_cell_0.5_μm_thick_by_direct_absorption_percent": 23.2}, "structure": {"cell": {"a": 5.895, "c": 11.604}, "sites": [["Cd", "4a", 0, 0, 0], ["Zn", "4b", 0, 0, 0.5], ["Se", "8d", 0.278, 0.25, 0.125]], "relaxed_in": "r²SCAN+rVV10", "starting_structure": "a calculated one from the Alexandria database"}, "ground_state": {"method": "r²SCAN+rVV10", "program": "dft", "energy_above_hull_meV_per_atom": 4, "magnetic_order": "none"}, "notes_on_the_results": {"notes": ["Every transition is moved up by 0.55 eV, which makes the least direct gap 1.90 eV, as in HSE06. That is also its band gap.", "The transition across r²SCAN+rVV10's least direct gap, at Γ, is allowed: its Kane energy 2|p|²/m is 11.47 eV, as a mean over polarisations (12 across c and 11 along c). That is summed over the 3 transitions within about 0.03 eV of the lowest.", "The polarisations' onsets lie close together: their spread, from where one reaches 1 per μm to where all do, is 0.02 eV.", "Up to 9 eV, the mean ε₂, smoothed, has peaks of 6.7 at 4.4 eV, 13 at 6.3 eV and 7.7 at 8.0 eV.", "Light of 589 nm lies above the direct gap, so the index there is the real part of a complex one, which we haven't tested and which can change fast with the wavelength. The mean index rises by 0.0122 from 656 to 486 nm, for an Abbe number of 144.2, which doesn't count, since the crystal absorbs at or near those wavelengths.", "Sunlight (AM1.5G) offers 16.9 mA/cm² above the band gap of 1.90 eV, of which a film 500 nm thick on a mirror, with no reflection at its front, absorbs 15.8. With only the radiative loss of a perfect absorber with that gap, a film's efficiency would be 23.2%.", "Spin–orbit coupling, which is left out, narrows the least direct gap by 0.13 eV, and may move the onsets by as much."]}, "run_times": {"this_property": ["HSE06 single point (8 atoms, 75 k-points): 16 s on 16 vCPUs (AMD EPYC).", "r²SCAN+rVV10 single point with independent-particle optics, 2 runs (8 atoms, 75 k-points): 21 s (1 k-point for the optics, 13 empty bands) and 93 s (38 empty bands) on 4 vCPUs (AMD EPYC).", "Together these used 12 vCPU-minutes."]}}